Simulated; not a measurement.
{"formula": "Sm5Tl3", "space_group": "I4/mcm", "property": "magnetic moments under pressure", "method": {"name": "r²SCAN, from cells of slightly less and more volume with the shape and atoms relaxed, at 0 K", "program": "our DFT code", "known_error": "In our tests of r²SCAN on three strongly magnetic metals, the net moment's fall with pressure was within 12% of the measured one in two of them, but three times too small in YFe₂, and in 29 crystals whose d ln m/d ln V was 1 or more, another meta-GGA found no magnetic order in half, and typically differed by a factor of two in the rest; none of those tests used our PAW files with 4f in the core."}, "notes": ["The values leave out spin–orbit coupling.", "The remaining notes are on the crystal's structure and ground state.", "Sm is calculated as trivalent, with its 4f electrons held in the core, so their moment and levels are left out. Its PAW file is pslibrary's, regenerated with an added f projector that was set by agreement with VASP.", "The ground state's values with spin–orbit coupling are our DFT code's without it, plus the changes that VASP finds in r²SCAN, since our DFT code can't add it with our PAW files that hold 4f electrons in the core."], "caution": "Some of these results are doubtful; see the notes after them.", "structure": {"cell": {"a": 12.39, "c": 6.23}, "sites": [["Sm", "4b", 0, 0.5, 0.25], ["Sm", "16k", 0.0851, 0.217, 0], ["Tl", "4a", 0, 0, 0.25], ["Tl", "8h", 0.1599, 0.6599, 0]], "relaxed_in": "r²SCAN", "starting_structure": "a calculated one from the Materials Project"}, "values": {"log_moment_slope_with_log_volume": null, "hydrostatic_bulk_modulus_GPa": 50.3}, "ground_state": {"method": "r²SCAN", "program": "our DFT code", "energy_above_hull_meV_per_atom": 0, "magnetic_order_without_4f_moments": "ferromagnetic", "kind_of_order_is_decided_in_this_method": false}, "notes_on_the_results": {"notes": ["With 2% less and more volume (steps of 0.02 in ln V), and the shape and atoms relaxed, in the same magnetic order, the pressure changes by +1.05 and −0.97 GPa, which is a bulk modulus of 50.3 GPa. Each 1% of volume changes a by 0.23% and c by 0.55%.", "The integral of the spin density's size, which is 0.20 μB per atom, changes by −6.58% when squeezed and by +3.04% when stretched. Those make no single slope, as where the spin state changes. The squeezed side alone gives a d ln m/d ln V of 3.29 and the stretched side 1.52, and neither counts as a result.", "Its elastic constants didn't settle whether the structure is mechanically stable, and these results are for it with its symmetry kept.", "The remaining notes are on the crystal's structure and ground state.", "Learned potentials relaxed some other structures of this formula and put them higher, and DFT didn't calculate them, so one may still be lower.", "The magnetic order is undecided, since the lowest states are too close to rank with confidence. DFT often gives a metal weak moments, outside its 4f shells, that the real one lacks, so this one's may not be real. In the real crystal, ordered 4f spins can induce such weak moments, and set their order."]}, "run_times": {"this_property": ["Our DFT code, r²SCAN relaxation in a fixed cell, 5 runs (16 atoms, 180 k-points, spin-polarised): from 51 s (1 step) to 1.7 min (3 steps) on 16 vCPUs (AMD EPYC), summing to 6.4 min."]}}